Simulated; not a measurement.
{"formula": "InAl7N8", "space_group": "Cm", "property": "a dopant's or impurity's charge states, levels and formation energy", "of": {"defect": "interstitial Pd"}, "series": ["Guests between the atoms in InAl7N8 (Cm)", "Pd between the atoms in different crystals"], "results": {"r²SCAN": {"method": {"name": "r²SCAN supercell at one k-point, searched from several starting structures in PBEsol, corrected for its size, and set against HSE06's band edges, with the energies of the states that are stable or nearly so from a larger supercell of 128 atoms", "program": "VASP 6.6.1 for the supercells and the alignment of the band edges, and our DFT code for the host's permittivities, gap in HSE06 and competing phases, with our own scripts for the search, the relaxations and the size correction", "known_error": "As it's run here, against 10 measured levels of interstitials (all in Si or Ge), this method was 0.08 eV off on average, or 7% of the gap (18% at worst), where guessing mid-gap is 27% off. Any that it didn't find in the gap (2) count as at its edge. That passed our mark. As it's run here, against 33 measured levels of 4d and 5d metals on a site (21 in Si or Ge), this method was 0.18 eV off on average, or 14% of the gap (35% at worst), and mostly too high, where guessing mid-gap is 26% off. Any that it didn't find in the gap (5) count as at its edge. That passed our mark. The tests of the method as it's run here weren't blind: the calculation, and our rules for which values count, were refined after results on those cases had been seen, though nothing was fitted to them. Formation energies were checked only for 8 interstitial 3d metals in Si, and were 0.43 eV (16%) from measured ones on average, and mostly too low.", "formation_energies": "They are VASP's, all lowered by 0.06 eV, which is our DFT code's difference from it on single points at a charge of 0, each with its own elements. That is because VASP's PAW files here are lighter."}, "values": {"host_band_gap_in_HSE06_eV": 4.53, "stable_charges": [4, 3, 2, 1, 0], "further_charges_may_be_stable": true, "transition_levels": [{"charges": "+4/+3", "above_valence_band_eV": 0.01, "below_conduction_band_eV": 4.52}, {"charges": "+3/+2", "above_valence_band_eV": 0.46, "below_conduction_band_eV": 4.07}, {"charges": "+2/+1", "above_valence_band_eV": 1.24, "below_conduction_band_eV": 3.29}, {"charges": "+1/0", "above_valence_band_eV": 1.67, "below_conduction_band_eV": 2.86}], "formation_energy_with_fermi_level_at_valence_band_top_eV": {"+4": 3.58, "+3": 3.6, "+2": 4.05, "+1": 5.3, "0": 6.96}, "formation_energy_with_fermi_level_in_mid_gap_eV": 6.96, "growth_for_these_energies": {"chemical_potentials_from_elements_at_0_K_eV": {"Pd": -1.53}, "in_equilibrium_with": ["the phases into which the crystal would decompose, in its place", "elemental In", "solid InN from the Materials Project", "solid Pd₃In₇ from the Materials Project"]}, "unpaired_electrons": {"+4": 0, "+3": 1, "+2": 2, "+1": 1, "0": 0}, "capture_of_a_carrier": {"charge_before": 1, "captures": "electron", "zero_phonon_line_eV": 2.86, "relaxation_energy_eV": 0.84, "mean_phonon_energy_meV": null, "huang_rhys_factor": null, "classical_barrier_to_nonradiative_capture_eV": null, "emission_peak_if_radiative_eV": 2.02, "emission_width_at_300_K_eV": null}}, "bader_charges": {"method": "Bader's partition of r²SCAN's density in our DFT code, on VASP's structures and spins, in units of e. They are usually much smaller than formal charges.", "by_the_cell's_charge": {"+4": {"guest": 0.71, "nearest_neighbours": [{"element": "Al", "count": 3, "mean_charge": 2.5, "in_the_perfect_crystal": 2.5}, {"element": "N", "count": 6, "mean_charge": -2.02, "in_the_perfect_crystal": -2.38}]}, "+3": {"guest": 0.51, "nearest_neighbours": [{"element": "Al", "count": 3, "mean_charge": 2.5, "in_the_perfect_crystal": 2.5}, {"element": "N", "count": 6, "mean_charge": -2.09, "in_the_perfect_crystal": -2.38}]}, "+2": {"guest": 0.25, "nearest_neighbours": [{"element": "Al", "count": 5, "mean_charge": 2.5, "in_the_perfect_crystal": 2.5}, {"element": "N", "count": 5, "mean_charge": -2.17, "in_the_perfect_crystal": -2.4}]}, "+1": {"guest": -0.1, "nearest_neighbours": [{"element": "Al", "count": 2, "mean_charge": 2.49, "in_the_perfect_crystal": 2.5}, {"element": "N", "count": 3, "mean_charge": -2.1, "in_the_perfect_crystal": -2.34}]}, "0": {"guest": -0.57, "nearest_neighbours": [{"element": "Al", "count": 2, "mean_charge": 2.47, "in_the_perfect_crystal": 2.5}, {"element": "N", "count": 2, "mean_charge": -2.19, "in_the_perfect_crystal": -2.49}]}}}, "second_code": {"method": "Our DFT code repeated the stable states in r²SCAN as single points on VASP's structures and spins, with its own PAW files and its own energies of the elements. It then searched each for a lower electronic state, with the spin free and the atoms held. The structures, the band edges, any change in a larger supercell and any hydrogen-like estimate are taken from the first calculation, so those aren't checked.", "levels_above_valence_band": {"(+4/+3)": {"VASP_eV": 0.01, "dft_eV": 0.04, "difference_as_percent_of_the_gap": 0.6}, "(+3/+2)": {"VASP_eV": 0.46, "dft_eV": 0.47, "difference_as_percent_of_the_gap": 0.3}, "(+2/+1)": {"VASP_eV": 1.24, "dft_eV": 1.25, "difference_as_percent_of_the_gap": 0.1}, "(+1/0)": {"VASP_eV": 1.67, "dft_eV": 1.66, "difference_as_percent_of_the_gap": -0.3}}, "formation_energy_from_the_elements_in_mid_gap": {"VASP_eV": 5.5, "dft_eV": 5.43, "difference_as_percent": -1.1}, "search_by_charge": {"+4": "It found no state more than 0.05 eV lower.", "+3": "It found no state more than 0.05 eV lower.", "+2": "It found no state more than 0.05 eV lower.", "+1": "It found no state more than 0.05 eV lower.", "0": "It found no state more than 0.05 eV lower."}}, "g0w0": {"method": "Our DFT code ran G₀W₀ from r²SCAN, without spin–orbit coupling, on the host's own cell, with a k-mesh of 3×3×3, and on the defect's closed shells, with the supercell's 64 sites and one k-point. A closed shell's quasiparticle gives the level with the atoms held, and our own code corrects that for the cell's size, taking its charge as a point. VASP's energy of the relaxation that follows is added where an electron leaves, and subtracted where one arrives. A level that takes several electrons at once is the mean of its steps. These levels weren't converged in the cell's size or checked against measurements, and a d or f level can depend strongly on the functional from which G₀W₀ starts.", "host's_gap_eV": 5.17, "levels": {"(+4/+3)": {"r²SCAN's_level_as_percent_of_HSE06's_gap": 0, "no_value_in_G₀W₀": "A run gave no result."}, "(+1/0)": {"r²SCAN's_level_as_percent_of_HSE06's_gap": 37, "G₀W₀'s_level_above_its_valence_band_eV": 1.69, "as_percent_of_its_gap": 33, "steps": [{"from_charge": 0, "to_charge": 1, "G₀W₀'s_level_with_the_atoms_held_eV": 0.9, "r²SCAN's_relaxation_energy_eV": 0.64, "change_in_a_larger_supercell_eV": 0.16}]}}}}, "HSE06": {"method": {"name": "HSE06 supercell at one k-point, with the atoms relaxed from where r²SCAN left them after a search in PBEsol, and corrected for its size, with r²SCAN's changes of energy in a larger supercell of 128 atoms", "program": "Our DFT code, after the semilocal runs in VASP 6.6.1, with our own scripts for the search, the relaxations and the size correction", "known_error": "As it's run here, against 9 measured levels of interstitials (all in Si or Ge), this method was 0.13 eV off on average, or 12% of the gap (28% at worst), where guessing mid-gap is 26% off. Any that it didn't find in the gap (2) count as at its edge. That missed our pass mark, since it lacked over a fifth of the levels. It gave no value for 1 more. As it's run here, against 33 measured levels of 4d and 5d metals on a site (21 in Si or Ge), this method was 0.12 eV off on average, or 10% of the gap (32% at worst), and mostly too high, where guessing mid-gap is 26% off. Any that it didn't find in the gap (6) count as at its edge. That passed our mark. The tests of the method as it's run here weren't blind: the calculation, and our rules for which values count, were refined after results on those cases had been seen, though nothing was fitted to them."}, "values": {"host_band_gap_eV": 4.54, "stable_charges": [3, 2, 1, 0], "further_charges_may_be_stable": true, "transition_levels": [{"charges": "+3/+2", "above_valence_band_eV": 0.25, "below_conduction_band_eV": 4.29}, {"charges": "+2/+1", "above_valence_band_eV": 1.08, "below_conduction_band_eV": 3.46}, {"charges": "+1/0", "above_valence_band_eV": 1.55, "below_conduction_band_eV": 2.99}], "capture_of_a_carrier": {"charge_before": 1, "captures": "electron", "zero_phonon_line_eV": 2.99, "relaxation_energy_eV": 0.88, "mean_phonon_energy_meV": null, "huang_rhys_factor": null, "classical_barrier_to_nonradiative_capture_eV": null, "emission_peak_if_radiative_eV": 2.11, "emission_width_at_300_K_eV": null}}}, "DD-RSH-CAM": {"method": {"name": "DD-RSH-CAM supercell at one k-point, with the atoms relaxed from where r²SCAN left them after a search in PBEsol, and corrected for its size, with r²SCAN's changes of energy in a larger supercell of 128 atoms", "program": "Our DFT code, after the semilocal runs in VASP 6.6.1, with our own scripts for the search, the relaxations and the size correction", "known_error": "As it's run here, against 9 measured levels of interstitials (all in Si or Ge), this method was 0.23 eV off on average, or 20% of the gap (54% at worst), and mostly too high, where guessing mid-gap is 26% off. Any that it didn't find in the gap (2) count as at its edge. That missed our pass mark, since it lacked over a fifth of the levels. It gave no value for 1 more. As it's run here, against 31 measured levels of 4d and 5d metals on a site (21 in Si or Ge), this method was 0.17 eV off on average, or 13% of the gap (32% at worst), and mostly too high, where guessing mid-gap is 25% off. Any that it didn't find in the gap (6) count as at its edge. That passed our mark. It gave no value for 2 more. The tests of the method as it's run here weren't blind: the calculation, and our rules for which values count, were refined after results on those cases had been seen, though nothing was fitted to them."}, "values": {"host_band_gap_eV": 5.22, "stable_charges": [4, 3, 2, 1, 0], "further_charges_may_be_stable": true, "transition_levels": [{"charges": "+4/+3", "above_valence_band_eV": 0.12, "below_conduction_band_eV": 5.09}, {"charges": "+3/+2", "above_valence_band_eV": 0.47, "below_conduction_band_eV": 4.75}, {"charges": "+2/+1", "above_valence_band_eV": 1.63, "below_conduction_band_eV": 3.58}, {"charges": "+1/0", "above_valence_band_eV": 2.12, "below_conduction_band_eV": 3.1}], "capture_of_a_carrier": {"charge_before": 1, "captures": "electron", "zero_phonon_line_eV": 3.1, "relaxation_energy_eV": 0.95, "mean_phonon_energy_meV": null, "huang_rhys_factor": null, "classical_barrier_to_nonradiative_capture_eV": null, "emission_peak_if_radiative_eV": 2.15, "emission_width_at_300_K_eV": null}}}}, "agreement": "The functionals r²SCAN, HSE06 and DD-RSH-CAM agree that this defect can turn positive (a donor level), but not on its charges: in r²SCAN and DD-RSH-CAM it is stable at a charge of +4, +3, +2, +1 and 0; in HSE06 at +3, +2, +1 and 0. A level counts here however deep it is, and needn't dope the crystal. Further charges may be stable in each. Of the levels that can be compared, (+2/+1) differs most: r²SCAN, HSE06 and DD-RSH-CAM put it 27%, 24% and 31% of the way up their gaps, and differ by 7% of the gap. These results aren't independent: the hybrids start from r²SCAN's structures and spins, or from each other's, and try no other charge, and r²SCAN takes HSE06's band edges.", "formation_energy_from_the_elements_in_mid_gap": {"about": "The guest comes from its element at 0 K, and any atom that it replaces returns to its own, so no compound limits their chemical potentials. The Fermi level is in the middle of HSE06's gap, and each method has its own lowest charge there. The elements have r²SCAN's structures and magnetic orders in each method, but for weak moments and moves worth under 0.05 eV, and any change that r²SCAN found in a larger supercell is added in each. Unless it's noted otherwise, the r²SCAN and rev-vdW-DF2 values are VASP's, shifted by our DFT code's difference from it on single points in r²SCAN. The HSE06 value comes from the same code and supercells as its levels, with no dispersion forces. The rev-vdW-DF2 value comes from single points in VASP on r²SCAN's structures and spins, at each charge within 0.5 eV of the lowest in r²SCAN. HSE06's and rev-vdW-DF2's formation energies haven't been checked against measurements. HSE06's value rests on elemental Pd, and a hybrid is poorly suited to a metal with partly filled d bands.", "r²SCAN": {"program": "VASP, shifted towards our DFT code", "charge": 0, "energy_eV": 5.43}, "HSE06": {"program": "our DFT code", "charge": 0, "energy_eV": 4.99, "by_charge_with_fermi_level_at_valence_band_top_eV": {"+3": 2.12, "+2": 2.37, "+1": 3.44, "0": 4.99}}, "rev-vdW-DF2": {"program": "VASP, shifted towards our DFT code", "charge": 0, "energy_eV": 5.49}, "agreement": {"on_the_sign": "they agree", "spread_eV": 0.5, "spread_as_percent_of_the_mean_size": 9}}, "explaining_quantities": {"about": "These are for the first supercell, and the charges that came out stable, except those whose energy is only an estimate. Each functional relaxes from the last one's structure, and stops once it's predicted to gain under 8 meV more (16 in r²SCAN, after its first step), so distances may be a few hundredths of an Å off its own minimum, or still the last one's. One k-point can split bonds that should be equal, by as much as 6% for a soft centre in a narrow gap, and so a splitting of that size doesn't show a real distortion. A guest's move off its site may be false too. Orbitals are Kohn–Sham ones at the supercell's one k-point, which misses the band edges, and count from that functional's own valence-band top with no correction for the cell's charge, so they aren't transition levels. The nearest atoms needn't all be bonded.", "host_band_edges_on_r²SCAN's_structure_with_the_mean_potentials_aligned": {"r²SCAN": {"valence_band_top_eV": 0.0, "conduction_band_bottom_eV": 3.81}, "HSE06": {"valence_band_top_eV": -0.63, "conduction_band_bottom_eV": 3.9}}, "host_static_permittivity_in_r²SCAN_principal_values": [8.3, 8.3, 9.5], "r²SCAN": {"moments_and_shares": "within VASP's atomic spheres", "by_charge": {"+4": {"nearest_atoms_Å": {"N": [2.11, 2.11, 2.12, 2.16, 2.16, 2.23], "Al": [2.32, 2.32, 2.45]}, "largest_move_of_a_host_atom_Å": 0.91, "the_cell's_moment_μB": 0, "highest_filled_orbital": {"eV": -0.3, "percent_on_the_guest": 1}, "lowest_empty_orbital": {"eV": 1.03, "percent_on_the_guest": 48}}, "+3": {"nearest_atoms_Å": {"N": [2.09, 2.2, 2.23, 2.24, 2.27, 2.27], "Al": [2.32, 2.33, 2.4]}, "largest_move_of_a_host_atom_Å": 0.92, "the_cell's_moment_μB": 1, "moment_on_the_guest_μB": 0.47, "highest_filled_orbital": {"eV": 0.56, "percent_on_the_guest": 44}, "lowest_empty_orbital": {"eV": 1.05, "percent_on_the_guest": 47}}, "+2": {"nearest_atoms_Å": {"N": [2.12, 2.24, 2.24, 2.33, 2.33, 2.61], "Al": [2.34, 2.4, 2.4, 2.58, 2.58]}, "largest_move_of_a_host_atom_Å": 0.96, "the_cell's_moment_μB": 2, "moment_on_the_guest_μB": 0.91, "highest_filled_orbital": {"eV": 0.45, "percent_on_the_guest": 42}, "lowest_empty_orbital": {"eV": 1.47, "percent_on_the_guest": 54}}, "+1": {"nearest_atoms_Å": {"N": [2.01, 2.15, 2.42, 2.51], "Al": [2.2, 2.42]}, "largest_move_of_a_host_atom_Å": 1.07, "the_cell's_moment_μB": 1, "moment_on_the_guest_μB": 0.48, "highest_filled_orbital": {"eV": 0.68, "percent_on_the_guest": 47}, "lowest_empty_orbital": {"eV": 1.41, "percent_on_the_guest": 58}}, "0": {"nearest_atoms_Å": {"N": [2.01, 2.09], "Al": [2.17, 2.31]}, "largest_move_of_a_host_atom_Å": 1.09, "the_cell's_moment_μB": 0, "highest_filled_orbital": {"eV": 0.87, "percent_on_the_guest": 57}, "lowest_empty_orbital": {"eV": 4.54, "percent_on_the_guest": 12}}}}, "HSE06": {"moments_and_shares": "Hirshfeld's and Voronoi's, in our DFT code", "by_charge": {"+3": {"nearest_atoms_Å": {"N": [2.06, 2.17, 2.21, 2.22, 2.24, 2.26], "Al": [2.33, 2.33, 2.43]}, "largest_move_of_a_host_atom_Å": 0.93, "the_cell's_moment_μB": 1, "moment_on_the_guest_μB": 0.49, "highest_filled_orbital": {"eV": 0.46, "percent_on_the_guest": 29}, "lowest_empty_orbital": {"eV": 2.05, "percent_on_the_guest": 37}}, "+2": {"nearest_atoms_Å": {"N": [2.11, 2.23, 2.23, 2.31, 2.31, 2.58], "Al": [2.37, 2.39, 2.39, 2.58, 2.58]}, "largest_move_of_a_host_atom_Å": 0.97, "the_cell's_moment_μB": 2, "moment_on_the_guest_μB": 0.97, "highest_filled_orbital": {"eV": 0.38, "percent_on_the_guest": 26}, "lowest_empty_orbital": {"eV": 2.44, "percent_on_the_guest": 42}}, "+1": {"nearest_atoms_Å": {"N": [2.0, 2.14, 2.41, 2.48], "Al": [2.22, 2.42]}, "largest_move_of_a_host_atom_Å": 1.09, "the_cell's_moment_μB": 1, "moment_on_the_guest_μB": 0.52, "highest_filled_orbital": {"eV": 0.64, "percent_on_the_guest": 31}, "lowest_empty_orbital": {"eV": 2.42, "percent_on_the_guest": 48}}, "0": {"nearest_atoms_Å": {"N": [2.0, 2.07], "Al": [2.17, 2.32]}, "largest_move_of_a_host_atom_Å": 1.1, "the_cell's_moment_μB": 0, "highest_filled_orbital": {"eV": 0.96, "percent_on_the_guest": 41}, "lowest_empty_orbital": {"eV": 5.35, "percent_on_the_guest": 5}}}}, "DD-RSH-CAM": {"moments_and_shares": "Hirshfeld's and Voronoi's, in our DFT code", "by_charge": {"+4": {"nearest_atoms_Å": {"N": [2.08, 2.09, 2.09, 2.13, 2.13, 2.2], "Al": [2.32, 2.32, 2.47]}, "largest_move_of_a_host_atom_Å": 0.93, "the_cell's_moment_μB": 0, "highest_filled_orbital": {"eV": -0.33, "percent_on_the_guest": 0}, "lowest_empty_orbital": {"eV": 3.0, "percent_on_the_guest": 35}}, "+3": {"nearest_atoms_Å": {"N": [2.05, 2.17, 2.21, 2.21, 2.25, 2.25], "Al": [2.32, 2.32, 2.43]}, "largest_move_of_a_host_atom_Å": 0.94, "the_cell's_moment_μB": 1, "moment_on_the_guest_μB": 0.57, "highest_filled_orbital": {"eV": 0.24, "percent_on_the_guest": 23}, "lowest_empty_orbital": {"eV": 2.85, "percent_on_the_guest": 35}}, "+2": {"nearest_atoms_Å": {"N": [2.12, 2.23, 2.23, 2.29, 2.29, 2.55], "Al": [2.38, 2.38, 2.39, 2.59, 2.59]}, "largest_move_of_a_host_atom_Å": 0.97, "the_cell's_moment_μB": 2, "moment_on_the_guest_μB": 1.06, "highest_filled_orbital": {"eV": 0.21, "percent_on_the_guest": 19}, "lowest_empty_orbital": {"eV": 3.6, "percent_on_the_guest": 44}}, "+1": {"nearest_atoms_Å": {"N": [2.01, 2.14, 2.42, 2.48], "Al": [2.22, 2.42, 2.51]}, "largest_move_of_a_host_atom_Å": 1.09, "the_cell's_moment_μB": 1, "moment_on_the_guest_μB": 0.59, "highest_filled_orbital": {"eV": 0.54, "percent_on_the_guest": 26}, "lowest_empty_orbital": {"eV": 3.61, "percent_on_the_guest": 50}}, "0": {"nearest_atoms_Å": {"N": [2.01, 2.07], "Al": [2.16, 2.31]}, "largest_move_of_a_host_atom_Å": 1.09, "the_cell's_moment_μB": 0, "highest_filled_orbital": {"eV": 1.03, "percent_on_the_guest": 41}, "lowest_empty_orbital": {"eV": 6.14, "percent_on_the_guest": 4}}}}}, "structure": {"host": {"relaxed_in": "r²SCAN", "relaxed_by": "our DFT code", "cell": {"a": 10.17, "b": 6.315, "c": 7.464, "beta": 132.77}, "sites": [["In", "2a", 0, 0, 0], ["Al", "2a", 0.0872, 0, 0.6678], ["Al", "2a", 0.5008, 0, 0.0076], ["Al", "2a", 0.5767, 0, 0.6676], ["Al", "4b", 0.2497, 0.2528, 0.5039], ["Al", "4b", 0.3373, 0.2498, 0.1753], ["N", "2a", 0.2086, 0, 0.0022], ["N", "2a", 0.277, 0, 0.6695], ["N", "2a", 0.6919, 0, 0.0059], ["N", "2a", 0.7506, 0, 0.6437], ["N", "4b", 0.0273, 0.2674, 0.1858], ["N", "4b", 0.439, 0.2528, 0.5054]], "starting_structure": "an ordered model of a disordered alloy, made by putting other elements into a structure from the Materials Project or the Crystallography Open Database and relaxing it with the learned potential PET-OMat"}, "defect_in_r²SCAN": {"supercell_vectors_Å": [[-5.07, 6.315, 5.478], [5.07, 6.315, -5.478], [-5.1, 6.315, -5.481]], "the_16_nearest_atoms_from_the_guest_by_charge_Å": {"+4": [["N", -1.38, 1.47, -0.63], ["N", 1.46, 0.0, -1.53], ["N", -1.38, -1.47, -0.63], ["N", 1.15, 1.51, 1.04], ["N", 1.15, -1.51, 1.04], ["N", -1.36, 0.0, 1.77], ["Al", -0.86, 1.77, 1.22], ["Al", -0.86, -1.78, 1.22], ["Al", -1.63, 0.0, -1.82], ["Al", 2.0, 1.66, -0.73], ["Al", 2.0, -1.66, -0.73], ["Al", 1.95, 0.0, 2.06], ["In", -0.69, 3.17, -1.69], ["In", -0.69, -3.18, -1.69], ["N", 1.39, 3.14, -1.65], ["Al", -3.38, 1.64, -0.66]], "+3": [["N", 1.48, 0.0, -1.47], ["N", -1.48, -1.52, -0.58], ["N", -1.51, 1.53, -0.57], ["N", 1.15, 1.55, 1.14], ["N", -1.38, 0.0, 1.8], ["N", 1.16, -1.58, 1.15], ["Al", -0.85, -1.77, 1.24], ["Al", -0.87, 1.77, 1.23], ["Al", -1.69, 0.01, -1.71], ["Al", 1.97, 1.67, -0.65], ["Al", 1.96, -1.67, -0.64], ["Al", 1.9, -0.01, 2.11], ["In", -0.73, 3.17, -1.63], ["In", -0.73, -3.17, -1.63], ["N", 1.37, 3.14, -1.58], ["N", 1.36, -3.15, -1.58]], "+2": [["N", 1.62, 0.0, -1.37], ["N", -1.6, -1.52, -0.35], ["N", -1.6, 1.52, -0.35], ["N", 1.09, -1.56, 1.34], ["N", 1.09, 1.56, 1.34], ["Al", -1.8, 0.0, -1.5], ["Al", -0.93, -1.67, 1.45], ["Al", -0.93, 1.67, 1.45], ["Al", 1.92, -1.66, -0.45], ["Al", 1.92, 1.66, -0.45], ["N", -1.52, 0.0, 2.12], ["Al", 1.81, 0.0, 2.29], ["In", -0.8, 3.14, -1.41], ["In", -0.8, -3.14, -1.41], ["N", -1.54, 0.0, -3.31], ["N", 1.31, -3.14, -1.38]], "+1": [["N", 1.79, -0.31, -0.87], ["N", -1.75, 1.24, 0.22], ["Al", -1.94, -0.27, -1.0], ["Al", 1.96, 1.41, 0.09], ["N", -1.65, -1.76, 0.15], ["N", 1.08, 1.29, 1.86], ["Al", -0.93, 1.31, 1.94], ["Al", 1.87, -1.92, 0.12], ["Al", -0.87, -1.82, 1.88], ["N", 1.08, -1.84, 1.88], ["In", -0.82, 2.81, -0.85], ["N", -1.56, -0.27, 2.68], ["Al", 1.73, -0.28, -2.75], ["N", -1.63, -0.28, -2.82], ["N", 1.3, 2.87, -0.87], ["Al", 1.75, -0.28, 2.78]], "0": [["N", 1.84, 0.31, 0.76], ["N", -1.59, 0.3, -1.32], ["Al", -1.86, 0.35, 1.05], ["Al", 1.9, 0.35, -1.27], ["Al", -0.84, -1.31, -2.06], ["N", 1.16, -1.29, -2.08], ["Al", 1.9, -1.3, 1.7], ["N", -1.73, -1.27, 1.9], ["In", -0.77, -2.7, 0.71], ["Al", -0.83, 1.89, -2.04], ["N", 1.14, 1.93, -2.08], ["Al", 1.89, 1.91, 1.69], ["N", 1.35, -2.83, 0.73], ["N", -1.74, 1.94, 1.9], ["N", -1.54, -2.84, -1.24], ["In", -0.77, 3.34, 0.72]]}}}, "notes": {"on all the methods": ["Charges from +4 to 0 were calculated, in a supercell of 64 atoms whose images lie 9.8 Å apart. There, at one mean-value k-point, away from Γ, VASP relaxed 212 defect structures with PBEsol, and then, with r²SCAN, the best at each charge that the defect held. A relaxation stops, often at its first step in the second functional, once it is predicted to gain under 4 meV more in the first or 8 meV in the second (16 after its first step), and that gain is counted. One that runs out of steps may have up to 50 meV left. The size correction (after Kumagai and Oba) uses a static permittivity of 8.3 to 9.5 by axis. Of the structures in PBEsol, 120 began from random places, at charges of +4, +3, +2, +1 and 0. An earlier best structure at each such charge was also relaxed further in PBEsol, towards a tolerance of 0.2 meV. Where PBEsol left other forms near the best there, the lowest few were relaxed in r²SCAN too. Last, nine in PBEsol began from the best structure of a nearby charge. That stage, with its finds carried to nearby charges, lowered the first supercell's own state by 0.24 eV at 0. Since the first supercell's size can decide between close structures, four more of them, at charges of +1 and 0, were relaxed in r²SCAN in a larger one too. No clearly lower state came of that.", "Only its likeliest places and some random ones were calculated, so a lower one may have been missed.", "A guest that takes a host atom's site, and leaves that atom between the others, can count as this defect too, but the search often misses such forms. The values aren't compared with those of the two as separate defects, which may cost less.", "Only the nearest neighbours are listed, so longer bonds may be left out.", "Every value leaves out spin–orbit coupling, which in r²SCAN hardly changes the host's gap.", "The host was relaxed with its symmetry kept. On a coarser k-mesh that both codes took, VASP's gap with the supercell's PAW files differs from our DFT code's in HSE06 by −0.011 eV (−0.2%), and in DD-RSH-CAM by −0.041 eV (−0.8%). The conduction-band bottom is set by our DFT code's gap, so depths below it from VASP's cells would change by as much against VASP's own.", "DD-RSH-CAM's share of exact exchange comes from the electronic permittivity in r²SCAN, and wasn't made self-consistent. Fitted to the screening in the random-phase approximation on r²SCAN's bands, its inverse range is 1.43 Å⁻¹.", "The search can still miss a lower structure. In 91 settled defects of a random sample, twelve further random starting structures at each charge that they held lowered the least energy at some Fermi level by over 0.1 eV in 11, in r²SCAN's first supercell. The median of those falls was 0.4 eV (17% of the gap), and the largest 1.9 eV. Counting unstable charges too, 27 of 424 states fell by over 0.1 eV. This record's search had one more round than was tested there, and how often that still misses a structure wasn't measured.", "At a charge of 0, the search's last stage replaced its earlier state, for a gain of under 0.5 eV. That earlier state could still be the lower in a larger supercell or a hybrid.", "To scale any error here, 0.1 eV is 2.2% of this crystal's gap in HSE06. The tests and other runs of ours that the methods' notes cite mostly used earlier builds of the programs."], "on r²SCAN": ["Aligned by the mean electrostatic potential, HSE06's valence-band top lies 0.63 eV below r²SCAN's, and its conduction-band bottom 0.09 eV above r²SCAN's, whose gap is 3.81 eV with the supercell's settings. Unless it is said below, a deep level stays put while those edges move, so its depth changes by that edge's shift.", "With r²SCAN, VASP also relaxed the states that are stable or nearly so in a larger supercell, of 128 atoms whose images lie 12.0 Å apart, and corrected them likewise. That changed their energies by −0.04 eV at +4, −0.02 eV at +3, +0.05 eV at +2, +0.20 eV at +1 and +0.36 eV at 0. The results include those changes, while the structures and the relaxation that follows a capture are the first cell's. Any other charge takes the change of the nearest one that was repeated. Counting from the valence-band top, the first cell alone gave (+3/+2) at 0.39 eV; (+2/+1) at 1.09 eV; (+1/0) at 1.51 eV. A still larger cell might move (+2/+1), (+1/0) and the formation energy by up to as much again, either way.", "At a charge of +2, with two unpaired electrons and 52% of the atoms' spin on one Pd, it has 5 N at 2.12 to 2.33 Å and 5 Al at 2.34 to 2.58 Å, and one Al atom has moved 1.0 Å away from it. At a charge of +1, with one unpaired electron and 55% of the atoms' spin on one Pd, it has 3 N at 2.01 to 2.42 Å and 2 Al at 2.20 to 2.42 Å, and one Al atom has moved 1.1 Å away from it. At a charge of +3, with one unpaired electron and 50% of the atoms' spin on one Pd, it has 6 N at 2.09 to 2.27 Å and 3 Al at 2.32 to 2.40 Å, and one Al atom has moved 0.9 Å away from it. At a charge of +4, it has 6 N at 2.11 to 2.23 Å and 3 Al at 2.32 to 2.45 Å, and one Al atom has moved 0.9 Å away from it. At a charge of 0, it has 2 N at 2.01 to 2.09 Å and 2 Al at 2.17 to 2.31 Å, and one Al atom has moved 1.1 Å away from it.", "By these energies the crystal can't form from N₂ at 1000 K and 1 bar (−1.03 eV for N), so, of the growths that its competing phases allow, the one that needs the least of that gas is taken, whether or not it is the best. These energies put the crystal 45 meV per atom above its competing phases of other formulas, so it is taken as level with them, which narrows the chemical potentials' range or fixes them. From its element at 0 K, whatever else that would form, it costs 1.53 eV less.", "At a charge of +1 the defect can capture an electron from the conduction-band bottom, which frees 2.86 eV. The atoms then move, by 16.3 amu^½ Å in mass-weighted distance, and give 0.84 eV to phonons, so the emission peaks at 2.02 eV. Of that relaxation, 0.22 eV is the correction for the cell's size, mostly for the ions' polarisation beyond it. The motion and its forces are only those within the cell. Any error in HSE06's gap passes into these energies. So this capture's relaxation probably includes a step from one well to another, which one pair of parabolas doesn't describe, and no phonon energy, Huang–Rhys factor, barrier or width is given. This isn't the light of a transition within Pd's own d or f shells, which wasn't calculated. In our tests of an earlier version of this method in GaN, emission peaks were 0.15 to 0.9 eV too low, or 4 to 26% of its gap.", "Where Pd has a partly filled d or f shell, its levels are less sure, since r²SCAN misplaces such a shell. No run was made at a negative charge, since the search stops where PBEsol shows no level of the defect's own for more electrons, so such a state isn't ruled out. That near the valence-band top, and at so high a charge, (+4/+3) may not lie in the gap at all, given the error of the correction for the cell's size.", "The size correction reaches 4.9 eV in the first supercell, so the energy at a charge of +4, +3 and +2 is less sure. The level (+4/+3) lies inside r²SCAN's own valence band, and would leave the gap if it moved with that edge to HSE06's. The level (+3/+2) lies inside r²SCAN's own valence band, and would leave the gap if it moved with that edge to HSE06's. HSE06 often makes so wide a gap too narrow, by a few tenths of an eV or, in the widest, by over 2 eV, so levels may lie further from one edge or both than is given, and one just inside the true gap may be missed. The edges' error also passes into the formation energies of charged states, and of those with a shallow or localised carrier.", "The chemical potentials rest on energies at 0 K in r²SCAN, by our DFT code, of the elements, the host and any competing phases, each relaxed within its symmetry and searched for lower magnetic states in small cells. Those phases were picked from lists of known and predicted crystals by earlier calculations and learned potentials' estimates, so one may have been missed. Unmeasured cells that seem to be only the host with a little of the guest weren't counted."], "on HSE06": ["Our DFT code then relaxed the perfect cell and five of the defect's structures in HSE06, on the same lattice. The perfect cell's atoms moved by up to 0.01 Å, which gained 0.01 eV, and the defect's structures were given the same moves beforehand. The valence-band top and the gap of 4.54 eV are HSE06's by our DFT code for the crystal's own cell, whose atoms were relaxed likewise, but on a k-mesh and with its symmetry kept. That widened the gap by 0.01 eV.", "At each structure's end our DFT code searched for a lower electronic state, with the net spin free. The atoms were held in that search, so it can miss a state that is lower only once they have moved. For the states that count it found none more than 0.03 eV lower.", "With r²SCAN, VASP also relaxed the states that are stable or nearly so in a larger supercell, of 128 atoms whose images lie 12.0 Å apart, and corrected them likewise. That changed their energies by −0.04 eV at +4, −0.02 eV at +3, +0.05 eV at +2, +0.20 eV at +1 and +0.36 eV at 0. HSE06 wasn't run in that cell, and its energies at those charges are given the same changes. A still larger cell might move a level by up to as much again, either way. Any other charge takes the change of the nearest one that was repeated.", "As the Fermi level rises through the gap, the defect's charge goes from +3 to +2, then +1, then 0. (+3/+2) lies 0.25 eV above the valence-band top and 4.29 eV below the conduction-band bottom. (+2/+1) lies 1.08 eV above the valence-band top and 3.46 eV below the conduction-band bottom. (+1/0) lies 1.55 eV above the valence-band top and 2.99 eV below the conduction-band bottom. No negative state was found to be stable in the gap.", "Counting from the valence-band top, the study from r²SCAN's energies, in HSE06's gap of 4.53 eV on r²SCAN's structure, has (+4/+3) at 0.01 eV; (+3/+2) at 0.46 eV; (+2/+1) at 1.24 eV; (+1/0) at 1.67 eV.", "At a charge of +2, with two unpaired electrons and 48% of the atoms' spin on one Pd, it has 5 N at 2.11 to 2.31 Å and 3 Al at 2.38 Å, and one Al atom has moved 1.0 Å away from it. At a charge of +3, with one unpaired electron and 46% of the atoms' spin on one Pd, it has 6 N at 2.06 to 2.26 Å and 3 Al at 2.33 to 2.43 Å, and one Al atom has moved 0.9 Å away from it. At a charge of +1, with one unpaired electron and 52% of the atoms' spin on one Pd, it has 3 N at 2.00 to 2.41 Å and 2 Al at 2.22 to 2.42 Å, and one Al atom has moved 1.1 Å away from it. At a charge of 0, it has 2 N at 2.00 to 2.07 Å and 2 Al at 2.17 to 2.32 Å, and one Al atom has moved 1.1 Å away from it.", "The defect's own relaxation in HSE06 gained 0.04 eV at +4, 0.03 eV at +3, 0.02 eV at +2, 0.02 eV at +1 and 0.02 eV at 0.", "At a charge of +1 the defect can capture an electron from the conduction-band bottom, which frees 2.99 eV. The atoms then rearrange, by 16.4 amu^½ Å in mass-weighted distance, and give 0.88 eV to phonons, so the emission peaks at 2.11 eV. Of that relaxation, 0.23 eV is the correction for the cell's size, mostly for the ions' polarisation beyond it. The motion and its forces are only those within the cell. An atom moves by 1.5 Å or more, even to the nearest copy of the final structure. Any error in HSE06's gap passes into these energies. So this capture's relaxation probably includes a step from one well to another, which one pair of parabolas doesn't describe, and no phonon energy, Huang–Rhys factor, barrier or width is given. This isn't the light of a transition within Pd's own d or f shells, which wasn't calculated. This hybrid's light, as it's calculated here, wasn't checked against measurement.", "Where Pd has a partly filled d or f shell, its levels are less sure, since its starting structures and spins come from semilocal functionals, and a hybrid too can misplace such a shell. No run was made at a negative charge, since the search stops where PBEsol shows no level of the defect's own for more electrons, so such a state isn't ruled out. That near the valence-band top, and at so high a charge, (+3/+2) may not lie in the gap at all, given the error of the correction for the cell's size.", "HSE06 often makes so wide a gap too narrow, by a few tenths of an eV or, in the widest, by over 2 eV, so levels may lie further from one edge or both than is given, and one just inside the true gap may be missed."], "on DD-RSH-CAM": ["Our DFT code then relaxed the perfect cell and five of the defect's structures in DD-RSH-CAM, on the same lattice. The perfect cell's atoms moved by up to 0.01 Å, which gained 0.01 eV, and the defect's structures were given the same moves beforehand. The valence-band top and the gap of 5.22 eV are DD-RSH-CAM's by our DFT code for the crystal's own cell, whose atoms were relaxed likewise, but on a k-mesh and with its symmetry kept. That widened the gap by 0.01 eV. DD-RSH-CAM's share of exact exchange falls from 100% at short range to 22% at long range, which is the inverse of the crystal's electronic permittivity, and is half way between at 0.3 Å.", "At each structure's end our DFT code searched for a lower electronic state, with the net spin free. The atoms were held in that search, so it can miss a state that is lower only once they have moved. For the states that count it found none more than 0.03 eV lower.", "With r²SCAN, VASP also relaxed the states that are stable or nearly so in a larger supercell, of 128 atoms whose images lie 12.0 Å apart, and corrected them likewise. That changed their energies by −0.04 eV at +4, −0.02 eV at +3, +0.05 eV at +2, +0.20 eV at +1 and +0.36 eV at 0. DD-RSH-CAM wasn't run in that cell, and its energies at those charges are given the same changes. A still larger cell might move a level by up to as much again, either way. Any other charge takes the change of the nearest one that was repeated.", "As the Fermi level rises through the gap, the defect's charge goes from +4 to +3, then +2, then +1, then 0. (+4/+3) lies 0.12 eV above the valence-band top and 5.09 eV below the conduction-band bottom. (+3/+2) lies 0.47 eV above the valence-band top and 4.75 eV below the conduction-band bottom. (+2/+1) lies 1.63 eV above the valence-band top and 3.58 eV below the conduction-band bottom. (+1/0) lies 2.12 eV above the valence-band top and 3.10 eV below the conduction-band bottom. No negative state was found to be stable in the gap.", "Counting from the valence-band top, the study from r²SCAN's energies, in HSE06's gap of 4.5 eV, has (+4/+3) at 0.01 eV; (+3/+2) at 0.46 eV; (+2/+1) at 1.24 eV; (+1/0) at 1.67 eV. That puts (+4/+3) 4.52 eV, (+3/+2) 4.07 eV, (+2/+1) 3.29 eV and (+1/0) 2.86 eV below HSE06's conduction-band bottom.", "At a charge of +2, with two unpaired electrons and 52% of the atoms' spin on one Pd, it has 6 N at 2.12 to 2.55 Å and 3 Al at 2.38 Å, and one Al atom has moved 1.0 Å away from it. At a charge of +3, with one unpaired electron and 48% of the atoms' spin on one Pd, it has 6 N at 2.05 to 2.25 Å and 3 Al at 2.32 to 2.43 Å, and one Al atom has moved 0.9 Å away from it. At a charge of +1, with one unpaired electron and 58% of the atoms' spin on one Pd, it has 3 N at 2.01 to 2.42 Å and 2 Al at 2.22 to 2.42 Å, and one Al atom has moved 1.1 Å away from it. At a charge of +4, it has 6 N at 2.08 to 2.20 Å and 3 Al at 2.32 to 2.47 Å, and one Al atom has moved 0.9 Å away from it. At a charge of 0, it has 2 N at 2.01 to 2.07 Å and 2 Al at 2.16 to 2.31 Å, and one Al atom has moved 1.1 Å away from it.", "The defect's own relaxation in DD-RSH-CAM gained 0.06 eV at +4, 0.04 eV at +3, 0.04 eV at +2, 0.03 eV at +1 and 0.02 eV at 0.", "At a charge of +1 the defect can capture an electron from the conduction-band bottom, which frees 3.10 eV. The atoms then rearrange, by 16.4 amu^½ Å in mass-weighted distance, and give 0.95 eV to phonons, so the emission peaks at 2.15 eV. Of that relaxation, 0.23 eV is the correction for the cell's size, mostly for the ions' polarisation beyond it. The motion and its forces are only those within the cell. An atom moves by 1.5 Å or more, even to the nearest copy of the final structure. Any error in DD-RSH-CAM's gap passes into these energies. So this capture's relaxation probably includes a step from one well to another, which one pair of parabolas doesn't describe, and no phonon energy, Huang–Rhys factor, barrier or width is given. This isn't the light of a transition within Pd's own d or f shells, which wasn't calculated. This hybrid's light, as it's calculated here, wasn't checked against measurement.", "Where Pd has a partly filled d or f shell, its levels are less sure, since its starting structures and spins come from semilocal functionals, and a hybrid too can misplace such a shell. No run was made at a negative charge, since the search stops where PBEsol shows no level of the defect's own for more electrons, so such a state isn't ruled out. That near the valence-band top, and at so high a charge, (+4/+3) may not lie in the gap at all, given the error of the correction for the cell's size."]}, "run_times": ["HSE06 single point, with a search for lower states, in our DFT code, 2 runs (64 to 65 atoms): 59 to 89 s each on 8 vCPUs (AMD EPYC).", "HSE06 relaxation, with a search for lower states, in our DFT code, 7 runs (64 to 65 atoms): 68 to 280 s each on 8 vCPUs (AMD EPYC, Intel Xeon).", "HSE06 band edges of the host in our DFT code (16 atoms): 20 s on 16 vCPUs (AMD EPYC).", "HSE06 relaxation of the host's own cell in our DFT code (16 atoms): 82 s on 8 vCPUs (Intel Xeon).", "HSE06 band edges of the host in our DFT code (16 atoms): 69 s on 8 vCPUs (Intel Xeon).", "DD-RSH-CAM single point, with a search for lower states, in our DFT code, 2 runs (64 to 65 atoms): 201 to 241 s each on 8 vCPUs (AMD EPYC, Intel Xeon).", "DD-RSH-CAM relaxation, with a search for lower states, in our DFT code, 7 runs (64 to 65 atoms): 85 to 3,154 s each on 8 vCPUs (AMD EPYC, Intel Xeon).", "DD-RSH-CAM band edges of the host in our DFT code (16 atoms): 29 s on 16 vCPUs (AMD EPYC).", "DD-RSH-CAM relaxation of the host's own cell in our DFT code (16 atoms): 123 s on 8 vCPUs (Intel Xeon).", "DD-RSH-CAM band edges of the host in our DFT code (16 atoms): 55 s on 8 vCPUs (Intel Xeon).", "HSE06 single point of a reference in our DFT code (1 atoms): 34 s on 8 vCPUs (Intel Xeon).", "r²SCAN single point, with a search for lower states, in our DFT code, 6 runs (64 to 65 atoms): 17 to 96 s each on 8 vCPUs (AMD EPYC, Intel Xeon).", "r²SCAN single point of a reference in our DFT code (1 atoms): 3 s on 8 vCPUs (AMD EPYC).", "G₀W₀ of the host in our DFT code (16 atoms): 14 s on 16 vCPUs (AMD EPYC).", "G₀W₀ of a doped supercell in our DFT code, 2 runs (65 atoms): 61 to 135 s each on 16 vCPUs (Intel Xeon)."]}